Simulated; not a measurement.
{"formula": "Na4BiH", "space_group": "C2/m", "property": "refractive index and optical absorption", "method": {"name": "r²SCAN+rVV10 by independent particles, moved to HSE06's gap, without excitons, local fields, phonons or spin–orbit coupling", "program": "dft", "known_error": "In our tests on 54 crystals with direct gaps over 1.2 eV, it missed the refractive index measured below the gap by 3% on average, while Abbe numbers were about a quarter too high, and absorption near the edge was often only half the measured."}, "notes": ["If p, d or f levels of Bi form a band edge, spin–orbit coupling mixes them, which can shrink the spread between polarisations.", "The onsets share the error of HSE06's gap. In our tests on 56 compounds of Tl, Pb or Bi, HSE06 without spin–orbit coupling missed the measured gap by 0.5 eV on average, and was usually too wide.", "Coordinates of k are in the reciprocal axes of the conventional cell.", "The remaining notes are on the crystal's structure and ground state.", "Without spin–orbit coupling, the gap in r²SCAN+rVV10 of a compound of Pb, Bi or Po can be far wider than the real one, as it is in PbTe and Bi₂Te₃.", "With spin–orbit coupling a gap in r²SCAN+rVV10 is usually too narrow, so it needn't be nearer the real one than the gap without."], "caution": "Some of these results are doubtful; see the notes after them.", "values": {"refractive_index_at_long_wavelengths": 2.78, "electronic_permittivity": 7.74, "refractive_index_at_589_nm": 3.46, "refractive_index_at_589_nm_by_polarisation": {"at 23° from c": 3.26, "at 11° from a": 3.41, "along b": 3.72}, "birefringence_at_long_wavelengths": 0.109, "birefringence_at_589_nm": 0.46, "abbe_number": null, "onset_of_direct_absorption_at_1_per_μm_eV": 1.43, "onset_above_band_gap_eV": 0.19, "onset_of_direct_absorption_at_10_per_μm_eV": 1.73, "direct_absorption_at_589_nm_per_μm": 32, "efficiency_of_an_ideal_solar_cell_0.5_μm_thick_by_direct_absorption_percent": 27.2}, "structure": {"cell": {"a": 16.248, "b": 6.778, "c": 5.575, "beta": 101.96}, "sites": [["Na", "4g", 0, 0.2461, 0], ["Na", "4i", 0.1895, 0, 0.1596], ["Na", "8j", 0.1433, 0.2469, 0.6659], ["Bi", "4i", 0.3302, 0, 0.7969], ["H", "4i", 0.0694, 0, 0.8183]], "relaxed_in": "r²SCAN+rVV10", "starting_structure": "a calculated one from the Alexandria database"}, "ground_state": {"method": "r²SCAN+rVV10", "program": "dft", "energy_above_hull_meV_per_atom": 64, "magnetic_order": "none"}, "notes_on_the_results": {"notes": ["Every transition is moved up by 0.06 eV, which makes the least direct gap 1.42 eV, as in HSE06. The band gap in HSE06 is 1.24 eV, and without phonons nothing is absorbed between the two.", "The transition across r²SCAN+rVV10's least direct gap, at a point near k = (0.02, 0.18, 0), is allowed: its Kane energy 2|p|²/m is 2.73 eV, as a mean over polarisations.", "Some polarisation reaches 1 per μm at 1.42 eV, and at 1.61 eV all of them do, a spread of 0.19 eV. The first polarisation lies perpendicular to the ab plane and the last at 3° from a, 88° apart.", "Up to 8 eV, the mean ε₂, smoothed by 0.1 eV, has a peak of 10 at 2.3 eV.", "Light of 589 nm lies above the direct gap, so the index there is the real part of a complex one, which we haven't tested and which can change fast with the wavelength. The mean index doesn't rise from 656 nm to 486, where it is 3.73 and 2.86, so it has no Abbe number.", "Sunlight (AM1.5G) offers 38.3 mA/cm² above the band gap of 1.24 eV, of which a film 500 nm thick on a mirror, with no reflection at its front, absorbs 31.6 by direct transitions. With only the radiative loss of a perfect absorber with that gap, a film's efficiency would be 27.2%.", "Spin–orbit coupling, which is left out, narrows the least direct gap by 0.36 eV, and may move the onsets by as much. A solar cell's efficiency could be far from this one."]}, "run_times": {"this_property": ["HSE06 single point with band energies (12 atoms, 60 k-points, bands at 5 k-points): 12 s on 16 vCPUs (AMD EPYC).", "r²SCAN+rVV10 single point with independent-particle optics (12 atoms, 60 k-points, 107 bands, k·p interpolation between the k-points): 34 s on 4 vCPUs (AMD EPYC).", "r²SCAN+rVV10 single point with independent-particle optics (12 atoms, 60 k-points, 1 k-point for the optics, 19 empty bands): 18 s on 4 vCPUs (AMD EPYC).", "Together these used 6.7 vCPU-minutes."]}}